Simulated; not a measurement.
{"formula": "TlAgScCl5", "space_group": "C2/c", "property": "relaxed structure and formation energy", "method": {"name": "r²SCAN+rVV10", "program": "our DFT code"}, "notes": ["The values with spin–orbit coupling rest on a further run, with no atom moved. All the others leave it out. In our tests on six compounds, our DFT code and VASP differed by 0.01 eV per atom on average in the coupling's effect on the formation energy.", "The hull is built from a list of measured and predicted phases of these elements, in the same method. Most of those were relaxed by a learned potential and then loosely by DFT, which in a few left the potential's cell as it was.", "In our tests the cohesive energies of 22 transition metals missed by 0.4 eV per atom on average, and a compound carries its elements' errors in proportion.", "Without spin–orbit coupling, which lowers free atoms of Tl, Pb, Bi and Po, the cohesive energy is too high.", "A label such as Cl1 counts that element's sites, in the structure's order.", "Our list of phases has no other structure of this formula, so none was compared.", "r²SCAN+rVV10 puts Cu's and Ag's filled d levels too high, so such a compound's gap is typically 1 to 2 eV too narrow, and can close."], "caution": "Some of these results are doubtful; see the notes after them.", "values": {"formation_energy_eV_per_atom": -1.711, "energy_above_hull_meV_per_atom": 37, "cohesive_energy_eV_per_atom": 3.75, "band_gap_eV": 3.06, "gap_is_direct": false, "least_direct_gap_eV": 3.12, "density_g_per_cm3": 4.26, "volume_Å3_per_atom": 26.06, "magnetic_order": "none", "formation_energy_with_spin_orbit_eV_per_atom": -1.687, "band_gap_with_spin_orbit_eV": 3.03, "least_direct_gap_with_spin_orbit_eV": 3.09, "dimensions_of_bonding": 3, "is_polar": false, "nearest_neighbours_Å": {"Sc–Cl": 2.45, "Ag–Cl": 2.54, "Tl–Cl": 3.12}, "neighbours": {"Tl": "9 Cl at 3.12 to 3.74 Å and 1 Ag at 3.29 Å", "Ag": "4 Cl (2 at 2.54 and 2 at 2.61 Å) and 1 Tl at 3.29 Å [AgCl₄, with angles of 91, 93, 117 and 139°]", "Sc": "6 Cl (2 at 2.45, 2 at 2.50 and 2 at 2.52 Å) [ScCl₆ octahedron, angles 86 to 94°]", "Cl1": "2 Sc at 2.52 Å (135° apart) and 1 Tl at 3.17 Å", "Cl2": "1 Sc at 2.45 Å, 1 Ag at 2.61 Å (Sc–Cl–Ag 132°) and 2 Tl at 3.12 and 3.74 Å", "Cl3": "1 Sc at 2.50 Å, 1 Ag at 2.54 Å (Sc–Cl–Ag 126°) and 2 Tl at 3.37 and 3.41 Å"}, "lowest_mixture_of_other_formulas": [{"formula": "Tl2AgScCl6", "space_group": "P2_1/c", "share_of_atoms": 0.625, "formation_energy_eV_per_atom": -1.658, "structure_is_from": "Alexandria"}, {"formula": "ScCl3", "space_group": "R-3", "share_of_atoms": 0.25, "formation_energy_eV_per_atom": -2.51, "structure_is_from": "the Materials Project"}, {"formula": "AgCl", "space_group": "Fm-3m", "share_of_atoms": 0.125, "formation_energy_eV_per_atom": -0.673, "structure_is_from": "the Materials Project"}], "energy_above_that_mixture_meV_per_atom": 37}, "structure": {"cell": {"a": 8.118, "b": 11.412, "c": 9.297, "beta": 104.48}, "sites": [["Tl", "4e", 0, 0.362, 0.25], ["Ag", "4e", 0, 0.6503, 0.25], ["Sc", "4a", 0, 0, 0], ["Cl", "4e", 0, 0.0844, 0.25], ["Cl", "8f", 0.1176, 0.1889, 0.602], ["Cl", "8f", 0.2048, 0.4282, 0.9821]], "relaxed_in": "r²SCAN+rVV10", "before_relaxation": {"source": "a calculated one from the Alexandria database", "space_group": "C2/c", "cell": {"a": 8.454, "b": 12.248, "c": 9.767, "beta": 110.4}, "sites": [["Tl", "4e", 0, 0.3399, 0.25], ["Ag", "4e", 0, 0.6877, 0.25], ["Sc", "4a", 0, 0, 0], ["Cl", "4e", 0, 0.0587, 0.25], ["Cl", "8f", 0.095, 0.1901, 0.5791], ["Cl", "8f", 0.1983, 0.4478, 0.9383]]}}, "notes_on_the_results": {"notes": ["DFT reaches this structure both by itself and after a learned potential has taken the relaxation's first steps. No distortion of lower symmetry was looked for, except any that an order of spins or orbitals brings, so the crystal may be unstable against one.", "The crystal's relaxation moved far from the starting structure.", "Through its 9 Cl, Tl shares edges with 4 Tl, 3 Ag and 4 Sc, and corners with 2 Ag and 2 Sc. Through its 4 Cl, Ag shares edges with 3 Tl, and corners with 2 Tl and 4 Sc. Through its 6 Cl, Sc shares edges with 4 Tl, and corners with 2 Tl, 4 Ag and 2 Sc (Sc–Cl–Sc 135°).", "The formation energy is relative to hcp Tl, fcc Ag, hcp Sc (ferromagnetic in r²SCAN+rVV10, unlike the real metal; the moments lower that metal by about 40 meV per Sc atom) and Cl₂ molecules.", "No moments survive from a start with parallel spins.", "The band gap is indirect, from a point near k = (0.26, 0, −0.53) to Γ. The least direct gap lies at Γ. Here k is in the reciprocal axes of the conventional cell."], "on_the_method": {"known_error": "On compounds with a large volume per atom in our tests, it missed measured formation enthalpies by 0.06 eV per atom and volumes by 1.7% on average. Its competing phases and elements may have used any of our builds. Put on one zero, their energies agreed within 0.13 meV per atom in nine of ten, but about one magnetic run in fifty ended in another state."}}, "run_times": {"relaxation_and_ground_state": ["The learned potential PET-MAD, first guess at the structure, which DFT may not use (16 atoms): 13 s on 4 vCPUs (AMD EPYC).", "Our DFT code, r²SCAN+rVV10 single point, 3 runs (16 atoms): from 5 s (24 k-points, spin-polarised) to 16 s (96 k-points) on 16 vCPUs, summing to 33 s.", "Our DFT code, r²SCAN+rVV10 single point (16 atoms, 18 k-points): 10 s on 4 vCPUs (Intel Xeon).", "Our DFT code, r²SCAN+rVV10 relaxation, 3 runs (16 atoms): from 7 s (24 k-points, 9 steps) to 14 s (16 k-points, 7 steps) on 16 vCPUs, summing to 32 s.", "Our DFT code, r²SCAN+rVV10 single point with band energies, 2 runs (16 atoms, 24 k-points): 11 s (bands at 24 k-points) and 17 s (bands at 73 k-points) on 16 vCPUs (Intel Xeon).", "Our DFT code, r²SCAN+rVV10 single point with band energies (16 atoms, 24 k-points, bands at 10 k-points): 15 s on 4 vCPUs (Intel Xeon).", "Our DFT code, r²SCAN+rVV10+SOC single point with band energies (16 atoms, 18 k-points, bands at 10 k-points): 24 s on 16 vCPUs (Intel Xeon).", "Together these used 34 vCPU-minutes."]}}